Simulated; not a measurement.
{"material": "amorphous SiO₂/largely crystalline HfO₂ with an oxide layer of 50% In and 50% Nd", "family": "dipole layers between amorphous silica and largely crystalline hafnia", "design": {"dopant": "Nd", "codopant": "In", "share": 50}, "added_cations_1e14_per_cm2": {"In": 3.63, "Nd": 3.63}, "method": "Learned potentials made this structure. NEP89 quenched the two films, and PET-MAD relaxed them, and then, with every mass set to 25 u, melted the middle of the stack at 5000 K, held it at 3200 K for 4.5 ps, cooled it to 1400 K in 9 ps and then to 100 K, and relaxed it. r²SCAN in our DFT code at 500 eV (PAW, Γ point, dipole correction) then relaxed it for up to 12 steps, towards 0.12 eV/Å. Atoms tagged 0 stayed where the potentials put them, and those tagged 2 moved as one body. The undoped stacks' and crystalline oxides' values were calculated beforehand in our DFT code, with the same PAW files. A threshold shift is the vacuum step of a blank, which is the same stack with a layer of HfO₂, less this stack's. The learned potential is poor for open 4f shells, so it melted La in place of Nd, and only the DFT relaxation tells the two apart. There Nd is trivalent, with its 4f electrons held in the core, so their levels are left out of the gap.", "check_against_measurements": "This method missed its check: for six elements, differences between mean shifts were 0.32 V off, where 0.25 was allowed and predicting no change gives 0.44. That supports a large change's direction, and not its size. The other quantities are unchecked. No measured shift was compared for In. No measured shift was compared for Nd.", "limits": "There is no silicon channel, gate metal or fixed charge, and the layer was put at the interface by hand. The potentials have no explicit long-range electrostatics. PET-MAD's energies favour large dipoles more than r²SCAN's do, so it probably exaggerates differences between layers. The slab's free faces can set its gap. The melt's height is fixed by an assumed volume for each oxide, which the added thickness mostly repeats.", "note": "This is one small glass. Its step scatters from glass to glass by 0.6 to 1.2 V, depending on the layer, so only the mean of many is a prediction. A state's shares are as our DFT code divides it among the atoms, and another division would give other shares.", "caution": "Some of these results are doubtful; see the notes after them.", "zero_of_the_shifts": "The blank only adds HfO₂ to HfO₂, which should shift nothing, yet its vacuum step lies 0.26 ± 0.05 V from that of the stack with no layer, for an unknown cause. So the zero of these shifts is unsure by about that much, and those from the blank were mostly more negative than the measured ones.", "threshold_shift_of_all_cells_V": {"mean": -0.443, "standard_error": 0.072, "cells": 127, "mean_from_the_stack_with_no_layer": -0.181}, "r2SCAN": {"vacuum_step_hafnia_less_silica_eV": -1.78, "slab_gap_eV": 3.351, "highest_filled_state_shares": {"O": 0.96, "Si": 0.03, "Hf": 0.0, "In": 0.0, "Nd": 0.01}, "lowest_empty_state_shares": {"O": 0.56, "Si": 0.05, "Hf": 0.02, "In": 0.32, "Nd": 0.04}, "threshold_shift_V": 0.172, "largest_force_left_eV_per_angstrom": 0.079, "dopants": {"In": {"effective_coordination_number": 5.23, "oxygen_bond_angstrom": 2.157, "share_of_its_oxygens_on_Si": 0.61, "share_of_its_oxygens_on_Hf": 0.5}, "Nd": {"effective_coordination_number": 5.27, "oxygen_bond_angstrom": 2.382, "share_of_its_oxygens_on_Si": 0.53, "share_of_its_oxygens_on_Hf": 0.53}}, "Si_O_Si_bridges": 38, "oxygens_on_one_Si": 20, "O_O_bonds": 0}, "structure_from_the_learned_potentials": {"cell_angstrom": [10.5, 10.5, 29.0], "elements": "O O O Si O Si O Si O O O Si Si O Si O Si O O Si O O O Si Si O O O Si Si O Si O Si O Si O Si O Si O O Si O Si O O O O Si O O O O O O O O O O Si O Si O Si O O O O O Si O Hf Hf O Hf O O O O O O Hf O Hf Hf O Hf O Hf O O O O O Hf Hf Hf O O Hf O Hf O O O O Hf Hf O O O Hf O O O Hf O O Hf O O O Hf O O O O O O Hf O Hf O O O Hf O O Hf O O Hf O O In O Nd O Nd Nd O In O Nd O In O O O O O In O", "tags": "11101001101000111110100100000011100101010110010010110101001111001000111022211212212212111122111211121212112121212212112221222121211121221212122111111111111111111111", "positions_angstrom": [[2.565, 5.864, 9.92], [3.129, 1.7, 11.626], [4.771, 0.559, 9.861], [3.048, 6.274, 8.45], [9.654, 8.251, 12.324], [3.704, 4.766, 5.984], [3.866, 1.414, 7.495], [3.562, 0.349, 10.923], [7.333, 5.601, 12.14], [5.513, 8.206, 5.37], [5.888, 5.9, 9.872], [8.765, 9.824, 6.303], [5.03, 0.634, 8.312], [2.208, 0.648, 5.546], [7.106, 5.022, 13.65], [4.373, 9.735, 11.854], [5.645, 7.27, 9.025], [5.43, 1.811, 13.455], [8.788, 1.811, 9.731], [8.962, 6.721, 6.494], [2.448, 4.94, 12.293], [8.94, 5.704, 7.773], [10.147, 10.12, 5.458], [2.667, 6.365, 11.474], [7.987, 1.631, 8.289], [7.657, 6.452, 5.523], [0.04, 3.918, 8.931], [5.44, 9.821, 7.42], [5.764, 9.775, 5.813], [8.961, 4.293, 8.57], [4.074, 6.953, 11.921], [6.915, 9.714, 16.08], [0.777, 1.325, 9.082], [3.611, 1.467, 5.895], [2.461, 5.691, 5.382], [6.779, 4.915, 10.779], [8.666, 0.412, 7.492], [0.456, 8.833, 11.602], [1.766, 6.825, 7.628], [1.106, 10.232, 9.131], [6.324, 6.992, 7.567], [8.075, 4.463, 9.913], [0.074, 1.295, 12.709], [6.371, 1.542, 8.362], [6.106, 6.777, 5.962], [3.029, 6.331, 14.962], [8.414, 3.063, 7.64], [5.112, 5.533, 5.559], [0.149, 9.26, 10.028], [1.471, 6.856, 6.019], [6.101, 8.527, 9.947], [7.002, 0.014, 11.483], [4.819, 0.511, 5.218], [8.957, 0.921, 13.05], [8.879, 8.308, 6.899], [0.776, 10.326, 12.335], [3.632, 4.993, 7.605], [3.628, 3.132, 5.572], [7.68, 3.483, 13.691], [2.492, 10.099, 9.959], [5.911, 9.294, 11.378], [5.759, 6.932, 16.153], [1.202, 9.896, 5.965], [1.726, 8.403, 5.485], [5.329, 0.467, 19.158], [1.096, 9.805, 7.569], [4.09, 7.516, 8.648], [7.354, 10.024, 5.486], [4.771, 9.641, 18.396], [0.101, 2.365, 11.42], [10.361, 2.419, 9.816], [10.402, 6.494, 5.752], [4.092, 9.317, 23.348], [9.348, 9.312, 23.36], [5.238, 0.564, 23.782], [3.087, 9.226, 19.714], [1.785, 3.935, 19.991], [0.312, 2.312, 21.964], [1.786, 9.292, 18.155], [5.564, 5.816, 21.963], [5.234, 4.067, 23.777], [4.31, 3.973, 19.82], [4.088, 5.814, 23.347], [8.094, 2.312, 21.777], [4.246, 5.061, 15.841], [1.429, 0.564, 22.246], [7.106, 4.142, 20.15], [0.439, 7.68, 18.495], [7.2, 8.886, 17.546], [8.377, 5.922, 19.605], [0.315, 9.314, 21.965], [8.089, 5.816, 21.776], [1.67, 0.514, 20.177], [3.574, 3.476, 14.484], [2.004, 1.967, 18.09], [1.424, 7.563, 22.242], [5.855, 3.958, 18.423], [3.144, 2.304, 19.71], [6.98, 7.646, 19.988], [2.798, 0.569, 23.721], [0.483, 0.514, 18.576], [10.491, 7.559, 23.775], [3.042, 5.698, 19.58], [5.234, 7.565, 23.779], [7.095, 5.697, 18.023], [4.168, 0.532, 20.304], [8.052, 0.565, 23.739], [7.812, 6.912, 16.291], [4.089, 2.314, 23.35], [0.632, 2.12, 13.962], [2.837, 5.811, 21.758], [10.009, 2.186, 17.977], [1.426, 4.062, 22.243], [2.843, 9.325, 21.76], [9.776, 9.417, 18.101], [5.569, 9.317, 21.968], [8.668, 2.599, 19.628], [2.548, 4.095, 16.654], [2.795, 4.066, 23.716], [9.346, 2.31, 23.36], [0.309, 5.811, 21.96], [9.362, 6.718, 17.576], [8.049, 7.565, 23.733], [6.68, 4.065, 22.259], [10.491, 4.061, 23.778], [7.482, 2.721, 18.106], [2.842, 2.312, 21.759], [5.952, 3.558, 11.247], [2.795, 7.566, 23.711], [6.781, 0.352, 19.874], [8.316, 9.31, 19.561], [1.486, 5.916, 18.257], [9.344, 5.81, 23.359], [10.329, 4.156, 16.208], [8.048, 4.064, 23.733], [8.098, 9.322, 21.777], [0.93, 3.877, 17.83], [10.496, 0.561, 23.78], [1.69, 7.616, 20.156], [6.684, 0.566, 22.262], [4.112, 7.469, 19.715], [5.568, 2.314, 21.969], [6.679, 7.565, 22.26], [4.413, 5.569, 17.945], [4.956, 1.871, 18.395], [8.219, 9.394, 13.073], [9.387, 0.625, 19.91], [4.74, 1.603, 15.526], [9.534, 7.632, 19.973], [4.546, 7.776, 13.966], [8.464, 2.811, 15.929], [6.439, 8.381, 12.632], [7.124, 1.954, 12.286], [9.653, 4.359, 19.373], [1.398, 4.343, 14.397], [5.556, 5.281, 14.053], [5.557, 7.509, 18.239], [8.094, 5.727, 14.771], [7.916, 8.736, 15.154], [1.568, 7.624, 11.723], [7.345, 0.759, 16.066], [5.399, 9.702, 15.512], [4.11, 3.343, 12.467], [5.721, 3.621, 16.399]]}, "structure_after_r2SCAN": {"cell_angstrom": [10.5, 10.5, 29.0], "elements": "O O O Si O Si O Si O O O Si Si O Si O Si O O Si O O O Si Si O O O Si Si O Si O Si O Si O Si O Si O O Si O Si O O O O Si O O O O O O O O O O Si O Si O Si O O O O O Si O Hf Hf O Hf O O O O O O Hf O Hf Hf O Hf O Hf O O O O O Hf Hf Hf O O Hf O Hf O O O O Hf Hf O O O Hf O O O Hf O O Hf O O O Hf O O O O O O Hf O Hf O O O Hf O O Hf O O Hf O O In O Nd O Nd Nd O In O Nd O In O O O O O In O", "tags": "11101001101000111110100100000011100101010110010010110101001111001000111022211212212212111122111211121212112121212212112221222121211121221212122111111111111111111111", "positions_angstrom": [[2.533, 5.836, 9.891], [3.057, 1.662, 11.573], [4.758, 0.542, 9.858], [3.048, 6.274, 8.45], [9.671, 8.194, 12.3], [3.704, 4.766, 5.984], [3.866, 1.414, 7.495], [3.536, 0.312, 10.9], [7.341, 5.603, 12.051], [5.513, 8.206, 5.37], [5.863, 5.88, 9.816], [8.765, 9.824, 6.303], [5.03, 0.634, 8.312], [2.208, 0.648, 5.546], [7.062, 4.974, 13.519], [4.35, 9.695, 11.83], [5.638, 7.262, 9.005], [5.423, 1.78, 13.23], [8.781, 1.812, 9.743], [8.962, 6.721, 6.494], [2.407, 4.9, 12.218], [8.94, 5.704, 7.773], [10.147, 10.12, 5.458], [2.652, 6.338, 11.437], [7.987, 1.631, 8.289], [7.657, 6.452, 5.523], [0.04, 3.918, 8.931], [5.44, 9.821, 7.42], [5.764, 9.775, 5.813], [8.961, 4.293, 8.57], [4.077, 6.91, 11.829], [6.882, 9.72, 15.864], [0.768, 1.314, 9.084], [3.611, 1.467, 5.895], [2.461, 5.691, 5.382], [6.763, 4.911, 10.707], [8.666, 0.412, 7.492], [0.454, 8.806, 11.571], [1.766, 6.825, 7.628], [1.092, 10.219, 9.125], [6.324, 6.992, 7.567], [8.082, 4.448, 9.902], [0.044, 1.263, 12.668], [6.371, 1.542, 8.362], [6.106, 6.777, 5.962], [3.01, 6.314, 14.753], [8.414, 3.063, 7.64], [5.112, 5.533, 5.559], [0.118, 9.261, 10.013], [1.471, 6.856, 6.019], [6.107, 8.519, 9.898], [6.991, -0.029, 11.387], [4.819, 0.511, 5.218], [8.93, 0.903, 12.937], [8.879, 8.308, 6.899], [0.769, 10.299, 12.322], [3.632, 4.993, 7.605], [3.628, 3.132, 5.572], [7.646, 3.44, 13.545], [2.482, 10.049, 9.935], [5.887, 9.265, 11.326], [5.719, 6.956, 15.909], [1.202, 9.896, 5.965], [1.726, 8.403, 5.485], [5.28, 0.451, 18.894], [1.096, 9.805, 7.569], [4.09, 7.516, 8.648], [7.354, 10.024, 5.486], [4.713, 9.621, 18.144], [0.112, 2.368, 11.413], [10.368, 2.423, 9.808], [10.402, 6.494, 5.752], [4.056, 9.302, 23.062], [9.313, 9.297, 23.074], [5.203, 0.549, 23.496], [3.029, 9.223, 19.427], [1.746, 3.916, 19.727], [0.276, 2.297, 21.678], [1.745, 9.277, 17.858], [5.528, 5.8, 21.677], [5.199, 4.051, 23.491], [4.262, 3.947, 19.537], [4.052, 5.798, 23.061], [8.059, 2.297, 21.491], [4.194, 5.027, 15.607], [1.394, 0.549, 21.96], [7.07, 4.115, 19.874], [0.397, 7.672, 18.234], [7.143, 8.92, 17.34], [8.356, 5.912, 19.331], [0.279, 9.298, 21.679], [8.054, 5.8, 21.49], [1.624, 0.491, 19.882], [3.544, 3.393, 14.336], [1.938, 1.958, 17.821], [1.389, 7.547, 21.956], [5.826, 3.947, 18.162], [3.093, 2.284, 19.423], [6.934, 7.624, 19.721], [2.763, 0.553, 23.435], [0.434, 0.497, 18.276], [10.456, 7.543, 23.489], [2.998, 5.672, 19.299], [5.198, 7.549, 23.493], [7.03, 5.697, 17.779], [4.128, 0.527, 20.044], [8.017, 0.549, 23.453], [7.764, 6.907, 16.094], [4.053, 2.298, 23.064], [0.542, 2.063, 13.964], [2.802, 5.795, 21.472], [9.947, 2.174, 17.69], [1.39, 4.047, 21.957], [2.808, 9.309, 21.474], [9.724, 9.393, 17.814], [5.534, 9.302, 21.682], [8.624, 2.575, 19.35], [2.469, 4.103, 16.427], [2.759, 4.05, 23.43], [9.311, 2.294, 23.074], [0.274, 5.796, 21.674], [9.295, 6.681, 17.385], [8.013, 7.549, 23.447], [6.644, 4.049, 21.973], [10.456, 4.045, 23.492], [7.448, 2.715, 17.826], [2.806, 2.296, 21.473], [5.934, 3.556, 11.136], [2.76, 7.551, 23.425], [6.733, 0.349, 19.606], [8.279, 9.294, 19.284], [1.421, 5.903, 18.019], [9.308, 5.795, 23.073], [10.268, 4.197, 15.967], [8.013, 4.048, 23.447], [8.063, 9.306, 21.491], [0.847, 3.873, 17.583], [10.46, 0.546, 23.494], [1.638, 7.631, 19.878], [6.648, 0.55, 21.976], [4.051, 7.451, 19.451], [5.533, 2.299, 21.683], [6.643, 7.55, 21.974], [4.371, 5.556, 17.685], [4.913, 1.84, 18.104], [8.212, 9.375, 12.93], [9.355, 0.604, 19.624], [4.826, 1.593, 15.312], [9.496, 7.629, 19.723], [4.551, 7.768, 13.842], [8.463, 2.793, 15.703], [6.427, 8.341, 12.559], [7.132, 1.931, 12.098], [9.616, 4.332, 19.122], [1.392, 4.233, 14.252], [5.502, 5.23, 13.864], [5.507, 7.503, 17.995], [8.031, 5.653, 14.657], [7.908, 8.739, 14.988], [1.58, 7.618, 11.683], [7.288, 0.771, 15.818], [5.364, 9.705, 15.29], [4.098, 3.318, 12.319], [5.724, 3.609, 16.15]]}, "notes_on_the_results": {"known_limit": "Where our DFT code holds a lanthanide's 4f shell in the core, it uses pslibrary's PAW files with an added f projector. That projector was set by agreement with VASP, so a repeat in VASP isn't wholly independent. "}, "run_times": ["melt and quench of 2 cells with the learned potential PET-MAD, 64 runs (164 atoms): 2,757 to 4,960 s each on 4 vCPUs (AMD EPYC, Intel Xeon).", "r²SCAN relaxation in our DFT code, 127 runs (164 atoms): 118 to 1,465 s each on 16 vCPUs (AMD EPYC, Intel Xeon).", "HSE06 single point in our DFT code, 4 runs (164 atoms): 840 to 1,235 s each on 16 vCPUs (Intel Xeon)."]}